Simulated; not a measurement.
{"formula": "Sc3CoIn3Sn2", "space_group": "P-62m", "property": "magnetic ground state among collinear orders", "method": {"name": "r²SCAN", "program": "dft", "known_error": "On metals of V to Ni other than oxides and halides in our tests, it told rightly whether a magnet has a net moment or is an antiferromagnet in 82 of 96, made strong magnets' net moments 14% too large on average, and gave moments to 13 of 22 that have no magnetic order. Its competing phases and elements may have used any of our builds. Put on one zero, their energies agreed within 0.13 meV per atom in nine of ten, but about one magnetic run in fifty ended in another state."}, "notes": ["The moments are spins alone, and a site's is that within a sphere whose radius is about 0.4 of its atom's shortest bond.", "The values with spin–orbit coupling rest on a further run, with no atom moved and the spins started along c. All the others leave it out.", "r²SCAN puts the magnetic metals Cr, Fe and Co too low in energy beside many of their compounds, so one that has been made can seem unstable, most of all where that element is among its competing phases.", "Plain r²SCAN's moments in the antiferromagnetic metals that we tested were about right where the measured ones are large, but 1 to 2 μB too high where those are about 2 μB or less. Plain r²SCAN also gives moments, small or large, to many metals that have no magnetic order."], "caution": "Some of these results are doubtful; see the notes after them.", "structure": {"cell": {"a": 7.362, "c": 4.123}, "sites": [["Sc", "3f", 0.3761, 0, 0], ["Co", "1a", 0, 0, 0], ["In", "3g", 0.7637, 0, 0.5], ["Sn", "2d", "1/3", "2/3", 0.5]], "relaxed_in": "r²SCAN", "starting_structure": "a guess, made by putting other elements into a known structure and scaling its cell"}, "values": {"magnetic_order": "antiferromagnetic", "kind_of_order_is_decided_in_this_method": true, "net_moment_μB_per_formula_unit": 0.0, "site_moments_μB": {"Sc": [0.08, -0.08], "Co": [1.04, -1.04]}, "with_spin_orbit": {"sizes_of_spin_moments_μB": {"Co": 1.01}}, "without_it_on_the_same_k_points": {"sizes_of_spin_moments_μB": {"Co": 1.01}}, "list_of_orders": [{"order": "spins opposed in all of the Co–Co pairs at 4.13 Å and 1/3 at 7.34 Å", "energy_meV_per_magnetic_atom": -26}, {"order": "the ground state's order (spins opposed in all of the Co–Co pairs at 4.13 Å and none at 7.34 Å)", "energy_meV_per_magnetic_atom": -22}, {"order": "spins opposed in all of the Co–Co pairs at 4.13 Å and 2/3 at 7.34 Å", "energy_meV_per_magnetic_atom": -19.8}, {"order": "no moments", "energy_meV_per_magnetic_atom": 0}]}, "ground_state": {"method": "r²SCAN", "program": "dft", "energy_above_hull_meV_per_atom": 55}, "notes_on_the_results": {"notes": ["By their coarse meshes of k-points, the list's energies can be several meV off.", "Spins are opposed in all of the Co–Co pairs at 4.12 Å. The spins form alternating (001) layers, 4.1 Å apart. Only some starts reach its moments, and DFT often gives such a metal moments that the real one lacks, so this one's may not be real.", "This is the lowest state found from eight collinear starts. The list's distances and energies, per Co, are from rougher runs with fewer k-points, on the structure relaxed from parallel spins. With the two compared states relaxed and with the full k-points, this state lies 36 meV per Co below the state without moments. The order that is lowest in the list ends 3.5 meV per Co above this one."]}}